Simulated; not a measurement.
{"formula": "CsVOF4", "space_group": "Pnma", "property": "lattice thermal conductivity", "of": {"temperature_K": 300}, "method": {"name": "harmonic phonons by finite displacements in r²SCAN", "program": "Our DFT code for the forces and phonopy 4.13 for the interpolation, with our own scripts for the force constants and sums", "known_error": "In our tests of r²SCAN, 11 of 136 crystals with a measured structure had an imaginary mode, and in 7 crystals whose lowest mode was at 20i to 73i cm⁻¹, VASP's lay within 9 cm⁻¹ of it."}, "notes": ["Wavevectors q are in the reciprocal axes of the conventional cell.", "The remaining notes are on the crystal's structure and ground state.", "In a chromate or an alkali metal's vanadate, the gap in r²SCAN can be too wide, as four were by 15 to 23% in our tests."], "caution": "Some of these results are doubtful; see the notes after them.", "structure": {"cell": {"a": 5.556, "b": 6.275, "c": 13.956}, "sites": [["Cs", "4c", 0.0087, 0.25, 0.1288], ["V", "4c", 0.5256, 0.25, 0.8564], ["O", "4c", 0.2597, 0.25, 0.5798], ["F", "4c", 0.1565, 0.25, 0.7646], ["F", "4c", 0.2934, 0.25, 0.9455], ["F", "8d", 0.0219, 0.0318, 0.3372]], "relaxed_in": "r²SCAN", "starting_structure": "a measured one from the Crystallography Open Database"}, "values": {"conductivity_W_per_m_K": null}, "ground_state": {"method": "r²SCAN", "program": "our DFT code", "energy_above_hull_meV_per_atom": 0, "magnetic_order": "none"}, "notes_on_the_results": {"notes": ["No conductivity was calculated, since the Boltzmann equation needs every phonon to be real.", "There are imaginary modes at 5 of the 8 wavevectors that were calculated. The lowest calculated mode is 32i cm⁻¹ at q = (1/2, 0, 1/2). It has 64% of its kinetic energy on F and 30% on Cs. F moves furthest. So the crystal would distort at 0 K, unless zero-point motion prevents it. Heat can make such a structure stable, which harmonic phonons can't show.", "The remaining notes are on the crystal's structure and ground state.", "The crystal's relaxation moved far from the starting structure."]}, "run_times": {"this_property": ["Our DFT code, r²SCAN single point (28 atoms, 32 k-points): 43 s on 4 vCPUs (AMD EPYC).", "Our DFT code, r²SCAN single point, 109 runs: from 7 s (28 atoms, 32 k-points) to 28 s (56 atoms, 16 k-points) on 16 vCPUs, summing to 36 min.", "Our DFT code, r²SCAN DFPT permittivity and Born charges with their ground state (28 atoms, 24 k-points, further k-points of its own for the field's response): 19 s on 16 vCPUs (AMD EPYC).", "phonopy, phonon spectrum and thermal properties from given force constants (28 atoms): 7 s on 4 vCPUs (AMD EPYC).", "phonopy, phonon density of states from given force constants (28 atoms): 4 s on 4 vCPUs (AMD EPYC).", "Together these used 9.6 vCPU-hours."]}}